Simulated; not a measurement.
{"formula": "Zn4V2O9", "space_group": "P2_1", "property": "point defect", "of": {"defect": "Mo on V's site", "site": ["V", "2a", 0.0425, 0.7037, 0.5565]}, "method": {"name": "DD-RSH-CAM supercell at one k-point, with the atoms held where r²SCAN left them after a search in PBEsol, and corrected for its size", "program": "VASP 6.6.1, with our DFT code for the band gap and the permittivities, and pydefect 0.10.1 for the correction", "known_error": "Seventeen donors' levels were 0.19 eV from measured ones on average, but the six deeper than 0.1 eV were 0.4 off and the worst 1.7."}, "notes": ["VASP then ran DD-RSH-CAM on three of the defect's structures and on the perfect cell, with the atoms held. Those are the states that were stable in r²SCAN or might become so, and the hybrid hasn't tested any other charge. The valence-band top is the perfect cell's highest level, moved by r²SCAN's step from its k-point to the true top, and the gap of 5.6 eV is DD-RSH-CAM's by our DFT code. DD-RSH-CAM's share of exact exchange falls from 100% at short range to 23% at long range, which is the inverse of the crystal's electronic permittivity, and is half way between at 0.4 Å. Where a band edge is made of d levels whose shell isn't full, DD-RSH-CAM's gap can be far too wide: by 1 to 3 eV in the monoxides from MnO to NiO (Liu et al., 2020, J. Phys.: Condens. Matter 32, 015502). In our tests it is 0.7 eV too wide in TiO₂, whose shell is empty, and in LiCoO₂, whose cobalt has no moment, it is 6.5 eV where HSE06 gives 4.2.", "Only the nearest neighbours are listed, so longer bonds may be left out.", "The remaining notes are on the crystal's structure and ground state.", "In our tests on thirteen oxides of pentavalent V, the gap in r²SCAN was from 13% narrower than the measured one to 30% wider, and more often wider."], "caution": "Some of these results are doubtful; see the notes after them.", "structure": {"cell": {"a": 9.668, "b": 8.135, "c": 10.326, "beta": 117.27}, "sites": [["Zn", "2a", 0.0635, 0, 0.2366], ["Zn", "2a", 0.0664, 0.3882, 0.2273], ["Zn", "2a", 0.1936, 0.7517, 0.0823], ["Zn", "2a", 0.2518, 0.0068, 0.7402], ["Zn", "2a", 0.2607, 0.3816, 0.7376], ["Zn", "2a", 0.285, 0.7031, 0.3885], ["Zn", "2a", 0.3976, 0.4536, 0.2069], ["Zn", "2a", 0.4403, 0.0301, 0.2824], ["V", "2a", 0.0425, 0.7037, 0.5565], ["V", "2a", 0.144, 0.1748, 0.0035], ["V", "2a", 0.3598, 0.1894, 0.5202], ["V", "2a", 0.4678, 0.6776, 0.9696], ["O", "2a", 0.0115, 0.1824, 0.0794], ["O", "2a", 0.0581, 0.878, 0.6616], ["O", "2a", 0.0796, 0.5307, 0.6683], ["O", "2a", 0.0716, 0.3144, 0.8707], ["O", "2a", 0.131, 0.1964, 0.6013], ["O", "2a", 0.1377, 0.9768, 0.9455], ["O", "2a", 0.1848, 0.718, 0.5096], ["O", "2a", 0.1863, 0.1892, 0.3658], ["O", "2a", 0.2214, 0.5411, 0.2342], ["O", "2a", 0.2591, 0.8911, 0.2555], ["O", "2a", 0.3205, 0.2277, 0.1486], ["O", "2a", 0.3456, 0.195, 0.8852], ["O", "2a", 0.3461, 0.6294, 0.0454], ["O", "2a", 0.3825, 0.3713, 0.6076], ["O", "2a", 0.3972, 0.0253, 0.6404], ["O", "2a", 0.4154, 0.8555, 0.878], ["O", "2a", 0.4482, 0.5263, 0.8454], ["O", "2a", 0.4987, 0.1765, 0.4597]], "relaxed_in": "r²SCAN", "starting_structure": "a measured one from the Crystallography Open Database"}, "values": {"host_band_gap_eV": 5.65, "stable_charges": [1, 0], "further_charges_may_be_stable": true, "transition_levels": [{"charges": "+1/0", "above_valence_band_eV": 4.05, "below_conduction_band_eV": 1.6}]}, "ground_state": {"method": "r²SCAN", "program": "our DFT code", "energy_above_hull_meV_per_atom": 8, "magnetic_order": "none"}, "notes_on_the_results": {"notes": ["Charges from +1 to −1 were calculated, in a supercell of 120 atoms whose images lie 10.4 Å apart. There, at one mean-value k-point, away from Γ, VASP relaxed ten defect structures with PBEsol, and then, with r²SCAN, the best at each charge that the defect held. A relaxation stops, often at its first step in the second functional, once it is predicted to gain under 4 meV more in the first or 8 meV in the second, and that gain is counted. One that runs out of steps may have up to 50 meV left. The size correction (after Kumagai and Oba) uses a static permittivity of 10.6 to 14.1 by axis. Of three sites it is on the one that is lowest at a charge of +1, by 0.17 and 0.19 eV in PBEsol. Its other charges were started only there, and on another site its levels may differ. Of the four sites that V has, only three were calculated.", "As the Fermi level rises through the gap, the defect's charge goes from +1 to 0. (+1/0) lies 4.05 eV above the valence-band top and 1.60 eV below the conduction-band bottom. No negative state was found to be stable in the gap (but no starting structure put a second electron into the first one's distortion).", "Counting from the valence-band top, the study from r²SCAN's energies, in HSE06's gap of 4.0 eV, has (+1/0) at 3.09 eV. That puts (+1/0) 0.90 eV below HSE06's conduction-band bottom. That study's energy at a charge of 0 isn't plain r²SCAN's, whose self-interaction tends to spread a carrier. The trapped electron's energy is taken from its orbital, as calculated in the same structure without that carrier.", "At a charge of +1, it has 4 O at 1.73 to 1.80 Å, where V had 4 O at 1.66 to 1.75 Å. At a charge of 0, with one unpaired electron and 83% of the atoms' spin on one Mo, it has 4 O at 1.79 to 1.86 Å, where V had 4 O at 1.66 to 1.75 Å.", "At a charge of 0, DD-RSH-CAM leaves a force of 0.7 eV/Å, net of any in the perfect cell, on an atom, so that state might gain up to some tenths of an eV by relaxing. With self-interaction taken out, the study in r²SCAN traps an electron 0.90 eV from the conduction-band bottom, at a charge of 0. Methods can differ by half an eV or more on such a carrier, even on one structure.", "Where Mo has a partly filled d or f shell, its levels are less sure, since its structures and spins are r²SCAN's, and a hybrid too can misplace such a shell. At a charge of −1 the extra electrons spread widely from each of the search's usual starting structures that settled in PBEsol, whose conduction band lies too low. So four distorted starting structures were relaxed again at a k-point where that band lies 0.06 eV higher. None gave a settled structure with those electrons localised in the gap. A DX centre isn't ruled out."]}, "run_times": {"this_property": ["Our DFT code, r²SCAN DFPT permittivity and Born charges with their ground state (60 atoms, 24 k-points, further k-points of its own for the field's response): 2.0 min on 16 vCPUs (AMD EPYC).", "Our DFT code, RPA@r²SCAN dielectric matrix at one q-point with its ground state (60 atoms, 1 k-point, 3,011 empty bands, 100 eV screening cutoff): 3.2 min on 16 vCPUs (AMD EPYC).", "Our DFT code, DD-RSH-CAM single point (60 atoms, 20 k-points): 16 min on 32 vCPUs (AMD EPYC).", "Our DFT code, DD-RSH-CAM's screened stand-in single point with band energies (60 atoms, 20 k-points, bands at 2 k-points): 72 min on 32 vCPUs (AMD EPYC).", "Our DFT code, r²SCAN single point (60 atoms, 16 k-points): 45 s on 4 vCPUs (Intel Xeon 6975P-C).", "Our DFT code, HSE06 single point with band energies (60 atoms, 20 k-points, bands at 2 k-points): 34 min on 32 vCPUs (AMD EPYC).", "Our DFT code, r²SCAN single point with band energies (60 atoms, 30 k-points, bands at 4 k-points): 80 s on 4 vCPUs (AMD EPYC 9R45).", "Our DFT code, r²SCAN DFPT Γ-point phonons, permittivity and Born charges with their ground state (60 atoms, 24 k-points, further k-points of its own for the field's response): 14 min on 16 vCPUs (AMD EPYC).", "pydefect, finite-size charge corrections, 17 runs: 2 to 6 s each on 4 vCPUs, summing to 51 s.", "Its runs, timed or not, include those on the perfect crystal, and the semilocal search for the defect's structures."]}}